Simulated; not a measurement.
{"formula": "Ti3Rh2Pt", "space_group": "Cmmm", "property": "orbital make-up of the electronic states", "method": {"name": "r²SCAN, with Löwdin's projections of the states", "program": "our DFT code", "known_error": "In our tests on 61 crystals, our DFT code and VASP agreed within 0.05 eV on a centre and 1 point on a share nine times in ten, but another choice of orbitals often changes a share by 10 to 60% of itself, and typically moves a centre by 0.1 eV, or by 0.3 for an early metal's d and 0.7 for a metal's p."}, "notes": ["Our DFT code projects the states on free atoms' orbitals, made orthogonal by Löwdin's method, and our own script averages over energy, so counts and shares are approximate.", "A shell's centre is the mean energy of the middle 80% of its filled states, over all its element's atoms, and its marks are the means around their 10% and 90% points. Its count includes its share of the bonds, so a formally empty shell has one too.", "Energies are from the Fermi level, and states are counted down to −12 eV, or −17 for Ti 3d. A shell may have gaps between its marks, so its centre is a mean and needn't be a level. Weight in a distant band can pull a mark far out, and the centre too.", "Densities of states are of both spins, and are converged to about 5%, except beside narrow peaks and in dips. Those at the Fermi level are averaged over about 0.1 eV, so beside a steep edge they take in its tail.", "The rest of the states lies in shells that aren't named, such as most elements' outer s, or in no orbital, as between the atoms. Most metals' empty p shells aren't projected on, so their neighbours' counts and shares take in part of that weight.", "These states are calculated without spin–orbit coupling, which would split Pt 5d."], "caution": "The crystal's structure or ground state is in some doubt; see the notes after the results.", "values": {"filled_shells": {"Ti 3d": {"electrons_per_atom": 2.8, "centre_eV": -2.26, "lower_mark_eV": -5.0, "upper_mark_eV": -0.2}, "Rh 4d": {"electrons_per_atom": 8.3, "centre_eV": -3.15, "lower_mark_eV": -4.8, "upper_mark_eV": -1.6}, "Pt 5d": {"electrons_per_atom": 8.9, "centre_eV": -4.31, "lower_mark_eV": -5.4, "upper_mark_eV": -2.3}}, "states_at_the_fermi_level_per_eV_per_atom": 0.86, "mean_states_per_eV_per_atom_in_ranges_from_the_fermi_level": {"−1.5 to 0 eV": 0.69, "−0.3 to 0 eV": 0.95, "0 to 0.3 eV": 0.79, "0 to 1.5 eV": 1.14}, "shares_at_the_fermi_level_percent": {"Ti 3d": 68, "Rh 4d": 13, "Pt 5d": 4, "the rest": 14}, "states_at_the_fermi_level_per_eV_per_atom_of_its_element": {"Ti 3d": 1.18, "Rh 4d": 0.33, "Pt 5d": 0.23}}, "structure": {"cell": {"a": 4.081, "b": 12.215, "c": 3.601}, "sites": [["Ti", "2a", 0, 0, 0], ["Ti", "4i", 0, 0.3312, 0], ["Rh", "4j", 0, 0.166, 0.5], ["Pt", "2c", 0.5, 0, 0.5]], "relaxed_in": "r²SCAN", "starting_structure": "a calculated one from the Alexandria database"}, "ground_state": {"method": "r²SCAN", "program": "our DFT code", "energy_above_hull_meV_per_atom": 28, "magnetic_order": "antiferromagnetic"}, "notes_on_the_results": {"notes": ["Within 1.5 eV of the Fermi level the density of states, per eV and atom and averaged over about 0.1 eV, is highest (1.72) at +1.40 eV. Within 1.5 eV of the Fermi level it is lowest (0.55) at −0.75 eV.", "The remaining notes are on the crystal's structure and ground state.", "DFT often gives a metal weak moments that the real one lacks, so this one's may not be real."]}, "run_times": {"this_property": ["Our DFT code, r²SCAN single point with density of states (12 atoms, 405 k-points, 2,601-point k-mesh for the density of states, spin-polarised): 64 s on 16 vCPUs (AMD EPYC)."]}}